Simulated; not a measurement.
{"formula": "Fe4Co", "space_group": "I4/m", "property": "Bader charges", "method": {"name": "r²SCAN, with Bader's analysis of the density", "program": "our DFT code", "known_error": "In our tests on over 100 crystals, our DFT code's and VASP's mean charges of an element differed by 0.01 e in the median, and by about 0.3 e at most, in perchlorates, where our DFT code's match a calculation with all the electrons."}, "notes": ["A Bader charge is not an oxidation state: in a salt it's usually smaller, and in an alloy it also counts how the atoms share the space.", "Our own script averages the atoms' charges, and gives any maximum of the density on a bond between two like atoms of a non-metal or metalloid to those atoms.", "Electrons between the atoms, as in an electride, count as an atom's unless the density has a maximum there.", "The remaining notes are on the crystal's structure and ground state.", "r²SCAN can give a metal moments that are too large, or that the real one lacks, and can choose the wrong order."], "values": {"mean_charges_e": {"Fe": 0.06, "Co": -0.26}, "mean_basin_volumes_Å3": {"Fe": 11.5, "Co": 11.9}}, "structure": {"cell": {"a": 6.385, "c": 2.831}, "sites": [["Fe", "8h", 0.2039, 0.4029, 0], ["Co", "2a", 0, 0, 0]], "relaxed_in": "r²SCAN", "starting_structure": "a calculated one from the Alexandria database"}, "ground_state": {"method": "r²SCAN", "program": "our DFT code", "energy_above_hull_meV_per_atom": 0, "magnetic_order": "ferromagnetic"}, "run_times": {"this_property": ["Our DFT code, r²SCAN single point with Bader charges (5 atoms, 1,536 k-points, spin-polarised): 81 s on 4 vCPUs (AMD EPYC)."]}}